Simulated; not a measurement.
{"property": "segregation of a dopant, solute or vacancy to a planar fault", "host": "Cu", "host_structure": "fcc", "fault": "intrinsic stacking fault on (1 1 1)", "guest": "Co on a site of Cu", "series": ["Guests on sites of Cu at the intrinsic stacking fault on (1 1 1) in fcc Cu"], "definition": "A segregation energy is that of the cell with the guest at a site, less that with it at the reference, 11.4 Å from the fault's middle. A negative one means that the fault binds the guest.", "method": "r²SCAN, with plane waves and PAW, in a fixed periodic cell of 132 sites, in which the faults lie 23 Å apart and the guest 8.8 Å from its images. The learned potential PET-MAD, which knows no charge, relaxed 15 starts, with the guest or its neighbours pushed off each site. r²SCAN relaxed every atom, from each ideal site, keeping each start's symmetry. The plane waves faded out smoothly about a cutoff of 510 eV, with Gaussian smearing of 0.2 eV, and energies are taken to zero width. It was relaxed on 4×4×1 k-points, and its energy is on 7×7×2. The DFT code's search for lower electronic states ran on each final structure, on the coarser mesh, and included magnetic ones. PBEsol and RPBE repeated the main sites as single points on r²SCAN's structures, at 390 and 390 eV. The structures were scaled by 0.997 for PBEsol and 1.027 for RPBE, which brings the pure host to that functional's own volume. There is no spin–orbit coupling, and no vibration or temperature. Neighbours are listed out to 3.08 Å, or to 1.22 times the nearest one's distance if that is more.", "known_errors": "No segregation energy has been checked directly. The changes that they imply in an intrinsic fault's energy missed their check against four measured alloys of Cu and Ag, with 5 to 10% of solute: all fell, as measured, but the median error was 75% (8 mJ/m²), and the three of Cu fell too far. Wider or longer cells, or denser k-meshes, moved the energies of ten substitutional solutes in nonmagnetic elemental metals by 0.005 eV (5%) on average, and at most by 0.02. Larger cells weren't tried in compounds. A search with three times the starts and no symmetry changed one of 13 cases drawn at random, none of them an interstitial, by over 0.01 eV. That was Ni in TiN, by 0.06, which can leave its site in several directions. A metal's expansion is an estimate, corrected by the finer mesh's stress and a guessed stiffness, and can differ by 0.05 Å from its relaxed structure's.", "segregation_energy_on_the_site_nearest_the_fault's_middle_eV": {"r2SCAN": 0.105, "PBEsol": 0.048, "RPBE": 0.059}, "agreement": "The methods agree on the sign. They span 0.057, or 81% of their mean size.", "lowest_site_near_the_fault": {"height_ang": -5.17, "segregation_energy_eV": {"r2SCAN": -0.002, "PBEsol": -0.009, "RPBE": -0.005}}, "sites": [{"height_ang": -1.04, "segregation_energy_eV": {"r2SCAN": 0.105, "PBEsol": 0.048, "RPBE": 0.059}, "r2SCAN": {"without_the_guest": {"stacking": "hexagonal", "neighbours_ang": "9 Cu at 2.529, 3 Cu at 2.535", "bader_charge_e": 0.0}, "neighbours_ang": "3 Cu at 2.518, 6 Cu at 2.528, 3 Cu at 2.565", "move_off_the_site_ang": 0.03, "bader_charge_e": 0.19, "moment_muB": 1.81, "segregation_on_the_coarser_mesh_eV": 0.112}}, {"height_ang": -3.1, "segregation_energy_eV": {"r2SCAN": 0.001, "PBEsol": 0.002, "RPBE": 0.004}, "r2SCAN": {"without_the_guest": {"stacking": "cubic", "neighbours_ang": "12 Cu at 2.528", "bader_charge_e": 0.0}, "neighbours_ang": "12 Cu at 2.531", "move_off_the_site_ang": 0.0, "bader_charge_e": 0.19, "moment_muB": 1.84, "segregation_on_the_coarser_mesh_eV": 0.0}}, {"height_ang": -5.17, "segregation_energy_eV": {"r2SCAN": -0.002, "PBEsol": -0.009, "RPBE": -0.005}, "r2SCAN": {"without_the_guest": {"stacking": "cubic", "neighbours_ang": "12 Cu at 2.528", "bader_charge_e": 0.0}, "neighbours_ang": "12 Cu at 2.530", "move_off_the_site_ang": 0.0, "bader_charge_e": 0.19, "moment_muB": 1.83, "segregation_on_the_coarser_mesh_eV": 0.0}}, {"height_ang": -9.3, "segregation_energy_eV": {"r2SCAN": -0.001}, "r2SCAN": {"without_the_guest": {"stacking": "cubic", "neighbours_ang": "12 Cu at 2.528", "bader_charge_e": 0.0}, "neighbours_ang": "12 Cu at 2.530", "move_off_the_site_ang": 0.0, "bader_charge_e": 0.19, "moment_muB": 1.83, "segregation_on_the_coarser_mesh_eV": -0.001}}, {"height_ang": 11.36, "role": "the reference", "stands_at_eV": 0.0, "r2SCAN": {"without_the_guest": {"stacking": "cubic", "neighbours_ang": "12 Cu at 2.528", "bader_charge_e": 0.0}, "neighbours_ang": "12 Cu at 2.530", "move_off_the_site_ang": 0.0, "bader_charge_e": 0.19, "moment_muB": 1.83}}], "change_in_the_fault's_energy_for_each_percent_of_those_sites_mJ_per_m2": {"about": "It's an estimate for dilute guests spread at random, with no segregation. One part sums the energies on the 6 atomic planes of Cu nearest the fault, and is uncertain by about 0.9, from the reference alone. The other is from the fault's own stress, as each per cent changes the lattice by +0.014%, taken as alike along all axes.", "r2SCAN": 6.0, "its_parts": {"from_the_sites": 6.0, "from_the_lattice": 0.0}}, "relaxation_volume_at_the_reference_from_the_cell's_pressure_r2SCAN_ang3": 0.5, "clean_fault_r2SCAN": {"energy_mJ_per_m2": 50.4, "expansion_along_the_normal_ang": 0.01, "volume_for_each_site_ang3": 11.43}, "perfect_crystal_r2SCAN": {"space_group": "Fm-3m (225)", "unstrained_cell_to_which_the_indices_refer": {"a_ang": 3.576, "b_ang": 3.576, "c_ang": 3.576, "alpha": 90.0, "beta": 90.0, "gamma": 90.0}, "bulk_modulus_at_fixed_shape_and_sites_GPa": 162}, "structures_r2SCAN": {"about": "The atoms are those nearest the guest, in Å from it, with z along the fault's normal.", "cell_ang": [[7.585, -4.379, 0.0], [0.0, 8.759, 0.0], [0.0, 0.0, 22.719]], "at_a_height_of_-1.04_ang": ["Co 0.000 0.000 0.000", "Cu 1.267 0.732 -2.049", "Cu 0.000 -1.463 -2.049", "Cu -1.267 0.732 -2.049", "Cu 1.266 2.188 0.027", "Cu 2.528 0.003 0.027", "Cu -1.262 -2.190 0.027", "Cu 1.262 -2.190 0.027", "Cu -2.528 0.003 0.027", "Cu -1.266 2.188 0.027", "Cu 1.263 0.729 2.110", "Cu 0.000 -1.459 2.110", "Cu -1.263 0.729 2.110", "Cu -2.525 -1.458 -2.039", "Cu 2.525 -1.458 -2.039", "Cu 0.000 2.916 -2.039", "Cu -2.528 -1.459 2.102", "Cu 2.528 -1.459 2.102", "Cu 0.000 2.919 2.102", "Cu 0.000 0.000 4.177", "Cu -1.265 -0.730 -4.109", "Cu 0.000 1.461 -4.109", "Cu 1.265 -0.730 -4.109", "Cu 1.264 -3.652 -2.043", "Cu -2.531 2.921 -2.043", "Cu -3.791 -2.189 0.027", "Cu 0.000 4.377 0.027", "Cu 3.791 -2.189 0.027", "Cu 2.528 2.919 2.100", "Cu 3.792 0.730 2.100"], "at_the_reference": ["Co 0.000 0.000 0.000", "Cu 1.265 2.191 0.000", "Cu 2.530 0.000 0.000", "Cu -1.265 -2.191 0.000", "Cu 1.265 -2.191 0.000", "Cu -2.530 0.000 0.000", "Cu -1.265 2.191 0.000", "Cu 1.266 0.731 -2.066", "Cu -1.266 -0.731 2.066", "Cu 1.266 -0.731 2.066", "Cu 0.000 -1.461 -2.066", "Cu 0.000 1.461 2.066", "Cu -1.266 0.731 -2.066", "Cu 2.527 1.459 2.063", "Cu -2.527 -1.459 -2.063", "Cu 0.000 -2.917 2.063", "Cu 2.527 -1.459 -2.063", "Cu -2.527 1.459 2.063", "Cu 0.000 2.917 -2.063", "Cu 3.793 2.190 0.000", "Cu 0.000 4.379 0.000", "Cu 3.793 -2.190 0.000", "Cu 1.265 0.730 4.130", "Cu -1.265 -0.730 -4.130", "Cu 0.000 -1.460 4.130", "Cu 1.265 -0.730 -4.130", "Cu -1.265 0.730 4.130", "Cu 0.000 1.460 -4.130", "Cu 2.530 -2.920 2.066", "Cu 1.264 -3.651 -2.066"]}, "run_times": ["r²SCAN relaxation of the perfect crystal, in the DFT code (1 atoms): 12 s on 8 vCPUs (AMD EPYC).", "r²SCAN relaxation of a fault, with single points of it and of the perfect crystal, in the DFT code (11 atoms): 221 s on 16 vCPUs (AMD EPYC).", "a search of a guest's sites and forms on the learned potential PET-MAD (132 atoms): 52 s on 16 vCPUs (AMD EPYC).", "r²SCAN runs of the wide cell without a guest, in the DFT code, 2 runs (132 atoms): 48 to 160 s each on 16 vCPUs (AMD EPYC).", "r²SCAN relaxation and single point of a guest at one site, in the DFT code, 5 runs (132 atoms): 545 to 1,841 s each on 16 vCPUs (AMD EPYC).", "PBEsol search for the perfect crystal's volume, in the DFT code (1 atoms): 4 s on 8 vCPUs (AMD EPYC).", "PBEsol single points on r²SCAN's structures, in the DFT code, 4 runs (132 atoms): 419 to 996 s each on 16 vCPUs (AMD EPYC).", "RPBE search for the perfect crystal's volume, in the DFT code (1 atoms): 6 s on 8 vCPUs (AMD EPYC).", "RPBE single points on r²SCAN's structures, in the DFT code, 4 runs (132 atoms): 351 to 796 s each on 16 vCPUs (AMD EPYC)."]}